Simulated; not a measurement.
{"film": "amorphous Ga–Zn oxide (Ga:Zn = 1:1)", "defect": "an oxygen vacancy", "method": "Plane-wave PAW DFT in VASP 6.6.1, with the potentials In_d, Ga_d_GW, Zn, O and H, at 450 eV, in a periodic amorphous cell of about 72 metal atoms, made self-consistent at the one k-point (¼, ¼, ¼). Each run begins with a rough one in PBEsol, which in a charged cell gives a BRMIX warning, as it starts from neutral atoms. Every run is a single point at a structure that r²SCAN relaxed in our DFT code, in a cell that a learned potential had quenched. A defect's structure is a minimum from a search about one site. It needn't be the lowest there, nor its charge the stable one. The cell has one defect for about 100 O, and a uniform background cancels any charge. Its O are matched to the perfect film's by the least movement, which also names any vacant site, and a distance from the defect is from the nearest of that site and its H. The O K edge is the absorption of X-rays by one O's 1s electron, in the dipole approximation, as the mean of three polarisations. The cell is made self-consistent, without spin, with a whole 1s electron or half of one taken from that O and from the cell, in the meta-GGA r²SCAN or LAK. With that density held, the empty levels are found at four special k-points. A line's energy is its level, plus the cost in total energy of the whole hole in the same functional, plus one constant for each method, which puts crystalline ZnO's highest peak at 537.6 eV, the median of seven published spectra, which span 1.1 eV. Lines are Gaussians, 1 eV wide at half height, and there are no vibrations or excitations of a second electron. Everything is for 528 to 548 eV. The edge is where the cross-section first reaches 0.25 Mb, the mean energy is weighted by it, and a peak is a maximum that stands out by 3% of the highest. An initial-state shift is the depth of r²SCAN's 1s level with no hole, less the mean in the perfect cell. For that, the levels of the half of the atoms that lie furthest from the defect are aligned with the perfect cell's. The O is the hydroxyl's, or at a vacancy the one within 4 Å whose level the vacancy changes most, up or down. It's compared with the O at the same site of the perfect film. A film's spectrum would be the mean over all its O. In, Ga and Zn count as bonded to O within 2.65, 2.35 and 2.5 Å, and to H within 2.45, 2.2 and 2.25, and H to O within 1.3.", "film's_making": "The film is modelled by 8 cubic, periodic and stoichiometric cells of 162 atoms, with no surface and no hydrogen of their own. A learned potential cooled each from a melt, at 10 K/ps from 1,900 to 700 K, at no pressure. r²SCAN relaxed the cells to zero pressure, though a cube keeps a shear stress of about 1 GPa, and aged them: it put a vacancy (neutral, and +2) or a proton at each O, or a hydride beside each metal atom, relaxed, undid that and relaxed again, and kept any form that was over 0.04 eV lower with no O–O or metal–metal bond. A wider search can still find lower ones. A sputtered or ALD film isn't made so, and its structure may differ.", "known_errors": "At three sites in r²SCAN with a whole hole, a 3×3×3 mesh in place of the four k-points changed the cross-section by 1% on average, and moved the edge and peaks by at most 0.1 eV, though a faint peak can come or go. No larger cell was tried, and no second code has repeated a spectrum.", "lab_check": "Six measured peaks of crystalline β-Ga₂O₃, In₂O₃ and Mg(OH)₂ were compared with our nearest ones. On the scale that we had fixed beforehand, from the highest peaks of ZnO and MgO, r²SCAN's with a whole hole were 1.0 eV off on average, or 30% of the peaks' spacing, which misses our bar of 15%. That matched different peaks of MgO, so after seeing the spectra we set the scale here on ZnO alone. On it the miss is 0.5 eV (15%) with a whole hole in either functional, which is no fresh test. Half a hole does as well on the oxides, but gives no separate first peak in the hydroxide. The heights weren't checked, and we found no measured spectrum of a film like these or of a defect.", "series": "O K edges: oxygen vacancies in amorphous Ga–Zn oxide (Ga:Zn = 1:1)", "cell": {"name": "cell 3, site 128", "atoms_with_no_defect": "Ga36 Zn36 O90", "side_Å": 12.71, "film's_density_g/cm³": 5.17}, "charge": "0", "metals_about_the_vacant_site_in_the_perfect_film": "GaZn3", "atoms_within_4_Å_of_the_defect_or_described_below,_by_their_numbers_in_this_cell,_xyz_in_Å": "the vacant site: 0.00 0.00 0.00; Zn 66: -0.99 -0.48 -1.10; Zn 37: -0.62 -0.29 1.49; Zn 44: -0.31 1.86 0.16; Ga 4: 1.77 -1.24 0.12; O 75: 2.30 0.52 0.87; O 118: 0.42 -1.89 2.06; O 130: 2.50 -0.41 -1.43; O 135: -2.52 -0.55 1.46; O 124: 1.17 -2.72 -0.75; O 101: -0.92 -2.01 -2.23; O 100: -0.05 0.74 3.11; O 158: -0.10 2.81 -1.53; O 150: -2.91 0.30 -1.33; O 90: -2.11 2.31 0.77; Ga 6: 1.61 1.32 2.48; Ga 32: -3.17 0.85 0.46; O 132: 0.59 2.86 1.62; Ga 28: 3.13 1.35 -0.76; O 134: 0.61 0.45 -3.50; Ga 5: 0.77 2.21 -3.02; Ga 26: 2.10 -0.57 -3.22; O 149: 3.19 -2.07 1.00", "O": "atom 100", "is": "the most changed O within 4 Å", "neighbours_(and_how_many_O_each_metal_has)": "Ga at 1.87 Å (5 O), Zn at 1.93 Å (4 O), Zn at 2.00 Å (3 O)", "from_the_defect_Å": 3.2, "in_the_perfect_film": "Ga at 1.91 Å (5 O), Zn at 1.96 Å (4 O), Zn at 1.97 Å (4 O), Zn at 2.29 Å (4 O)", "moved_from_there_Å": 0.3, "initial-state_shift_in_r²SCAN_eV": -0.22, "of_which_the_change_from_the_perfect_film_eV": -0.38, "absorption_in_the_perfect_film": {"cross-section_in_Mb_at_every_0.5_eV_from_528_eV": {"r²SCAN, whole hole": "0.00 0.00 0.00 0.00 0.00 0.00 0.01 0.05 0.13 0.34 0.66 0.95 1.18 1.31 1.26 1.12 1.04 0.86 0.68 0.62 0.58 0.56 0.51 0.44 0.40 0.39 0.39 0.36 0.30 0.30 0.33 0.32 0.31 0.31 0.33 0.33 0.37 0.49 0.56 0.55 0.52", "r²SCAN, half a hole": "0.00 0.00 0.00 0.00 0.00 0.01 0.03 0.08 0.18 0.34 0.53 0.73 0.93 1.16 1.33 1.43 1.41 1.18 1.02 0.87 0.78 0.76 0.68 0.57 0.51 0.52 0.50 0.42 0.38 0.39 0.38 0.37 0.35 0.35 0.34 0.37 0.47 0.55 0.59 0.59 0.56", "LAK, whole hole": "0.00 0.00 0.00 0.00 0.00 0.00 0.02 0.05 0.15 0.38 0.69 0.95 1.15 1.28 1.25 1.11 1.02 0.80 0.64 0.58 0.54 0.53 0.48 0.42 0.38 0.38 0.37 0.33 0.28 0.28 0.31 0.31 0.30 0.30 0.32 0.32 0.38 0.49 0.54 0.54 0.51"}, "peaks_in_eV_(and_Mb)": {"r²SCAN, whole hole": "534.6 (1.32), 547.2 (0.56)", "r²SCAN, half a hole": "535.7 (1.45)", "LAK, whole hole": "534.6 (1.29)"}, "edge_eV": {"r²SCAN, whole hole": 532.33, "r²SCAN, half a hole": 532.23, "LAK, whole hole": 532.25}, "mean_energy_eV": {"r²SCAN, whole hole": 538.52, "r²SCAN, half a hole": 538.71, "LAK, whole hole": 538.47}}, "absorption_with_the_defect": {"cross-section_in_Mb_at_every_0.5_eV_from_528_eV": {"r²SCAN, whole hole": "0.00 0.00 0.00 0.00 0.00 0.01 0.03 0.12 0.31 0.59 0.85 0.87 0.87 0.96 0.95 0.85 0.83 0.79 0.74 0.70 0.68 0.66 0.57 0.48 0.47 0.46 0.42 0.37 0.35 0.34 0.31 0.32 0.35 0.35 0.34 0.37 0.46 0.53 0.53 0.50 0.45", "r²SCAN, half a hole": "0.00 0.00 0.00 0.00 0.01 0.03 0.08 0.19 0.36 0.59 0.74 0.75 0.80 0.94 1.01 1.03 1.00 1.00 0.96 0.89 0.89 0.84 0.71 0.64 0.62 0.59 0.52 0.47 0.44 0.39 0.38 0.40 0.39 0.36 0.38 0.46 0.53 0.58 0.58 0.52 0.47", "LAK, whole hole": "0.00 0.00 0.00 0.00 0.00 0.01 0.04 0.14 0.34 0.63 0.85 0.83 0.83 0.94 0.92 0.83 0.81 0.77 0.73 0.68 0.64 0.62 0.53 0.46 0.46 0.45 0.39 0.34 0.33 0.33 0.30 0.32 0.35 0.34 0.33 0.38 0.47 0.51 0.52 0.49 0.44"}, "peaks_in_eV_(and_Mb)": {"r²SCAN, whole hole": "533.2 (0.89), 534.7 (0.98), 546.8 (0.53)", "r²SCAN, half a hole": "535.5 (1.03), 546.7 (0.59)", "LAK, whole hole": "533.1 (0.86), 534.7 (0.96), 546.8 (0.52)"}, "edge_eV": {"r²SCAN, whole hole": 531.88, "r²SCAN, half a hole": 531.7, "LAK, whole hole": 531.81}, "mean_energy_eV": {"r²SCAN, whole hole": 538.66, "r²SCAN, half a hole": 538.8, "LAK, whole hole": 538.62}}, "change_from_the_perfect_film_eV": {"edge": {"r²SCAN, whole hole": -0.45, "r²SCAN, half a hole": -0.53, "LAK, whole hole": -0.44}, "mean energy": {"r²SCAN, whole hole": 0.14, "r²SCAN, half a hole": 0.08, "LAK, whole hole": 0.14}}, "run_times": ["r²SCAN ground state, with core levels and field gradients, in VASP, 2 runs (161 to 162 atoms): 385 to 554 s each on 16 vCPUs (Intel Xeon).", "r²SCAN single point with a core hole, and its absorption at that density, in VASP, 2 runs (161 to 162 atoms): 1,399 to 1,760 s each on 16 vCPUs (Intel Xeon).", "r²SCAN single point with half a core hole, and its absorption at that density, in VASP, 2 runs (161 to 162 atoms): 1,791 to 2,374 s each on 16 vCPUs (Intel Xeon).", "LAK single point with a core hole, and its absorption at that density, in VASP, 2 runs (161 to 162 atoms): 1,429 to 2,011 s each on 16 vCPUs (Intel Xeon).", "LAK ground state, with core levels and field gradients, in VASP, 2 runs (161 to 162 atoms): 584 to 1,051 s each on 16 vCPUs (AMD EPYC, Intel Xeon)."]}